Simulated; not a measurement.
{"formula": "FeZrF6", "space_group": "P-1", "property": "phonon spectrum", "method": {"name": "harmonic phonons by finite displacements in r²SCAN+U", "program": "The DFT code for the forces and phonopy 4.13 for the interpolation, with our own scripts for the force constants and sums", "known_error": "In our tests of r²SCAN on magnetic insulators, mostly with a U, the highest optical frequency at Γ, without any longitudinal shift, was typically 1% from the measured one and at worst 35% (17 crystals), and the entropy, which lacks the spins' part, up to 22% too low (4)."}, "notes": ["The force constants are from frozen waves at 8 distinct wavevectors, on a superlattice that is at least 10 Å across.", "The LO–TO splitting is from Born charges and ε∞ found by perturbation theory with PBEsol+U, on the crystal as relaxed in PBEsol+U, with a U of 3.5 eV on Fe, so the longitudinal modes and the highest frequency are less sure than the rest.", "The optical frequencies at Γ are without the shift of the longitudinal modes.", "The sums over the modes are given whether or not the crystal survives to each temperature, and leave out anharmonicity, thermal expansion and the spins' part.", "An instability between the calculated wavevectors could be missed, as could a weak one to a uniform strain.", "The Debye temperature is that of a Debye spectrum with the same mean frequency, and can lie far from the usual one, which rests on the sound waves.", "A negative frequency is an imaginary one.", "Wavevectors q are in the reciprocal axes of the conventional cell.", "The remaining notes are on the crystal's structure and ground state.", "In our tests on five chlorides and bromides, the gap in r²SCAN with a U was up to 1.5 eV too narrow. We have tested no fluoride, whose gap may be several eV too narrow.", "r²SCAN+U can choose the wrong magnetic order, or give one to a crystal that really has none.", "With a U, an order of the d orbitals can distort a crystal far more than it really does."], "caution": "Some of these results are doubtful; see the notes after them.", "values": {"has_imaginary_modes": false, "highest_frequency_cm-1": 647, "optical_frequencies_at_gamma_cm-1": [74, 75, 122, 132, 147, 147, 162, 180, 183, 225, 230, 242, 282, 285, 310, 440, 480, 485, 498, 500, 634], "highest_longitudinal_frequency_at_gamma_cm-1": 647, "frequencies_at_zone_boundary_cm-1": {"q = (0, 1/2, 1/2)": [44, 53, 87, 88, 112, 120, 126, 128, 141, 160, 181, 187, 194, 217, 240, 302, 313, 336, 443, 488, 504, 518, 576, 615], "q = (1/2, 0, 0)": [44, 53, 87, 88, 109, 118, 125, 144, 148, 157, 179, 188, 195, 217, 234, 298, 321, 331, 462, 489, 504, 517, 574, 612], "q = (1/2, 1/2, 1/2)": [50, 51, 74, 87, 114, 120, 129, 135, 147, 163, 186, 192, 193, 217, 244, 296, 303, 350, 475, 493, 504, 508, 573, 609], "q = (0, 1/2, 0)": [65, 73, 78, 96, 99, 114, 121, 152, 170, 174, 195, 214, 222, 231, 257, 263, 273, 294, 430, 479, 496, 500, 626, 629], "q = (0, 0, 1/2)": [67, 84, 91, 94, 97, 114, 132, 140, 171, 184, 188, 205, 220, 233, 259, 264, 269, 290, 431, 479, 495, 501, 629, 641], "q = (1/2, 0, 1/2)": [68, 72, 84, 97, 107, 113, 113, 143, 175, 178, 198, 215, 216, 241, 246, 257, 268, 299, 430, 482, 496, 501, 626, 632], "q = (1/2, 1/2, 0)": [68, 74, 76, 94, 98, 116, 128, 150, 168, 171, 199, 214, 219, 239, 247, 265, 269, 294, 432, 479, 498, 501, 626, 631]}, "dispersion_cm-1": {"(ζ, 0, 0)": {"ζ = 0": [0, 0, 0, 74, 75, 123, 134, 147, 147, 162, 181, 214, 225, 230, 242, 282, 298, 318, 440, 480, 486, 499, 634, 647], "ζ = 1/8*": [-8, 14, 41, 79, 80, 123, 133, 146, 148, 163, 178, 215, 225, 230, 241, 276, 294, 319, 444, 480, 487, 500, 633, 640], "ζ = 1/4*": [19, 31, 70, 90, 93, 127, 133, 143, 151, 165, 173, 207, 218, 227, 234, 275, 299, 323, 454, 483, 491, 502, 620, 630], "ζ = 3/8*": [38, 46, 82, 100, 110, 116, 127, 140, 154, 164, 172, 183, 206, 221, 234, 292, 311, 327, 461, 487, 503, 504, 592, 619], "ζ = 1/2": [44, 53, 87, 88, 109, 118, 125, 144, 148, 157, 179, 188, 195, 217, 234, 298, 321, 331, 462, 489, 504, 517, 574, 612]}, "(0, ζ, 0)": {"ζ = 0": [0, 0, 0, 74, 75, 123, 134, 147, 147, 168, 183, 204, 225, 230, 242, 284, 303, 315, 440, 480, 489, 500, 634, 639], "ζ = 1/8*": [22, 27, 30, 76, 80, 122, 134, 145, 151, 167, 183, 207, 224, 232, 242, 281, 301, 312, 439, 481, 490, 499, 633, 638], "ζ = 1/4*": [44, 52, 52, 78, 95, 120, 135, 140, 157, 171, 185, 215, 220, 236, 242, 274, 294, 303, 435, 481, 493, 499, 631, 634], "ζ = 3/8*": [60, 66, 74, 80, 109, 113, 128, 145, 163, 177, 191, 213, 223, 235, 249, 267, 282, 296, 432, 479, 495, 500, 628, 631], "ζ = 1/2": [65, 73, 78, 96, 99, 114, 121, 152, 170, 174, 195, 214, 222, 231, 257, 263, 273, 294, 430, 479, 496, 500, 626, 629]}, "(0, 0, ζ)": {"ζ = 0": [0, 0, 0, 74, 75, 122, 132, 147, 147, 166, 180, 225, 225, 230, 242, 282, 290, 312, 440, 480, 488, 498, 634, 644], "ζ = 1/8*": [26, 27, 33, 78, 79, 122, 133, 144, 150, 168, 180, 220, 231, 233, 240, 279, 287, 309, 439, 479, 491, 499, 633, 644], "ζ = 1/4*": [48, 52, 62, 84, 90, 124, 134, 139, 157, 173, 182, 214, 232, 237, 241, 272, 280, 302, 436, 478, 493, 500, 632, 642], "ζ = 3/8*": [62, 73, 84, 89, 96, 121, 133, 138, 166, 180, 185, 208, 225, 235, 252, 266, 273, 294, 432, 478, 495, 500, 630, 641], "ζ = 1/2": [67, 84, 91, 94, 97, 114, 132, 140, 171, 184, 188, 205, 220, 233, 259, 264, 269, 290, 431, 479, 495, 501, 629, 641]}}, "density_of_states": {"bin_width_cm-1": 40, "percent_of_modes": [1, 9, 13, 13, 11, 12, 6, 8, 2, 0, 2, 4, 11, 0, 1, 7, 0]}, "mean_frequency_cm-1": 259, "mean_frequency_by_element_cm-1": {"Fe": 218, "Zr": 241, "F": 269}, "debye_temperature_of_the_mean_frequency_K": 497, "widest_gap_cm-1": 79, "branch_groups": [{"branches": 18, "range_cm-1": [0, 350], "kinetic_energy_percent": {"F": 71, "Fe": 16, "Zr": 13}}, {"branches": 4, "range_cm-1": [429, 518], "kinetic_energy_percent": {"F": 86, "Zr": 14}}, {"branches": 2, "range_cm-1": [573, 647], "kinetic_energy_percent": {"F": 91}}], "zero_point_energy_meV_per_atom": 48.2, "vibrational_free_energy_meV_per_atom": {"50 K": 48, "100 K": 45, "200 K": 30, "298 K": 6, "600 K": -107, "1000 K": -315}, "vibrational_entropy_J_per_K_mol_atoms": {"50 K": 2.9, "100 K": 8.9, "200 K": 19.5, "298 K": 27.4, "600 K": 43.4, "1000 K": 55.8}, "isochoric_heat_capacity_J_per_K_mol_atoms": {"50 K": 5.5, "100 K": 11.9, "200 K": 18.4, "298 K": 21.3, "600 K": 23.9, "1000 K": 24.5}, "isochoric_specific_heat_at_298_K_J_per_g_K": 0.651, "mean_on_site_force_constant_N_per_m": {"Fe": 189, "Zr": 471, "F": 118}, "rms_displacement_along_one_axis_at_298_K_Å": null, "rms_displacement_along_one_axis_at_0_K_Å": null, "rms_displacement_by_axis_at_298_K_Å": null}, "structure": {"cell": {"a": 5.452, "b": 5.506, "c": 5.688, "alpha": 90.55, "beta": 118.15, "gamma": 119.57}, "sites": [["Fe", "1a", 0, 0, 0], ["Zr", "1g", 0, 0.5, 0.5], ["F", "2i", 0.0839, 0.8356, 0.7477], ["F", "2i", 0.0937, 0.7473, 0.2574], ["F", "2i", 0.4908, 0.6544, 0.745]], "relaxed_in": "r²SCAN+U (U = 2.5 eV on Fe)", "starting_structure": "a calculated one from the Materials Project"}, "ground_state": {"method": "r²SCAN+U", "program": "dft", "energy_above_hull_meV_per_atom": 20, "magnetic_order": "antiferromagnetic"}, "notes_on_the_results": {"notes": ["No mode is imaginary at the wavevectors that were calculated. Between them the interpolation dips to 26i cm⁻¹ in a few modes, which is probably its own error. Calculated directly at q = (1/6, 1/6, −1/6), where it gave 26i, the lowest mode is 26 cm⁻¹.", "The zone's boundary is listed only where a wave doubles the cell. The softest mode there has 38% of its kinetic energy on F, 37% on Zr and 25% on Fe. F moves furthest.", "The displacements are unsettled and may be far off, and the sums at 50 to 200 K are less sure than the rest, since they rest on the longest waves, which the interpolation makes too soft.", "The forces are those of its calculated antiferromagnetic order at 0 K.", "Its d or f orbitals are ordered, and how its modes split depends on which of their states the search found.", "The dispersion's lines are in the reciprocal axes of the conventional cell, and run from Γ up to the wave that doubles the primitive cell. A point with * is interpolated, which is least sure for the lowest branches, and can make a real mode imaginary. At ζ = 0 the longitudinal modes have their shift for that direction. Here the interpolation may well make the lowest modes too soft.", "The remaining notes are on the crystal's structure and ground state.", "The crystal's relaxation began in space group R-3 with 8 atoms in the primitive cell, and didn't keep that symmetry."]}, "run_times": {"this_property": ["r²SCAN+U single point, 138 runs (spin-polarised): from 28 s (16 atoms, 96 k-points) to 9.1 min (96 atoms, 16 k-points) on 16 vCPUs (AMD EPYC), summing to 5.4 h.", "PBEsol+U single point, 4 runs (16 atoms, spin-polarised): from 11 s (24 k-points, light settings) to 25 s (40 k-points) on 4 vCPUs (AMD EPYC), summing to 77 s.", "PBEsol+U search for the lowest filling of the orbitals, 2 runs (16 atoms, 12 k-points, spin-polarised, light settings): 57 to 80 s each on 4 vCPUs (AMD EPYC).", "PBEsol+U relaxation, 3 runs (16 atoms, spin-polarised): from 36 s (168 k-points, 2 steps) to 51 s (40 k-points, 14 steps) on 16 vCPUs (AMD EPYC), summing to 2.1 min.", "PBEsol+U single point with band energies, 2 runs (16 atoms, 168 k-points, spin-polarised): 18 s (bands at 51 k-points) and 19 s (bands at 146 k-points) on 16 vCPUs (AMD EPYC).", "PBEsol+U DFPT permittivity and Born charges with their ground state (16 atoms, 32 k-points, spin-polarised): 1.9 min on 16 vCPUs (AMD EPYC).", "phonopy, phonon spectrum and thermal properties from given force constants (8 atoms): 4 s on 4 vCPUs (Intel Xeon).", "phonopy, phonon density of states from given force constants (8 atoms): 3 s on 4 vCPUs (Intel Xeon).", "phonopy, phonon dispersion from given force constants (8 atoms): 1 s on 4 vCPUs (Intel Xeon).", "Together these used 87 vCPU-hours."]}}